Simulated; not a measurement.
{"material": "amorphous Ta₀.₈La₀.₂O₂.₃ on InAs", "family": "amorphous insulators on silicon, germanium and other cubic channels", "design": {"channel": "InAs", "host": "Ta", "guest": "La", "share": 0.2, "nitrogen": 0}, "what": "one periodic stack of amorphous Ta₀.₈La₀.₂O₂.₃ and InAs(001), with two interfaces", "formula": "In48La9Ta35As40O113", "method": "A stack is periodic, with two abrupt interfaces on InAs(001), and has no native oxide, interlayer, hydrogen or fixed charge. Both of the channel's faces end in In. The insulator has just enough extra anions to take the electrons of the faces' cut bonds. The insulator was melted and quenched between the faces by the learned potential PET-MAD, with every mass set to 25 u, under restraints that keep the channel whole, its back bonds free of anions, the anions apart and the film unpolarised. Then r²SCAN relaxed it for up to about eight steps at one k-point, with the channel's inner planes held, and lined up the two sides by the potentials at their atoms. The insulator's edges are medians over 6 cells of the glass alone, which PET-MAD quenched and r²SCAN relaxed. They are from PBE0 with 1/ε∞ of exact exchange, in one snapshot of PET-MAD's zero-point and 300 K vibrations. The channel's edges are HSE06's at r²SCAN's lattice, with the valence edge raised as spin–orbit coupling raises r²SCAN's. The code is our DFT code, but for the channel's lattice and spin–orbit shift and the glass's ε∞, which are VASP's.", "check_against_measurements": {"summary": "This method failed its check, against internal photoemission from one group on 12 channels and photoemission from seven groups on silicon. Between channels, a change in the insulator's conduction edge over the channel's valence edge was 0.68 eV off (root mean square), where 0.5 was allowed and predicting no change gives 0.70. A change of insulator was 0.69 eV off for electrons, against 0.64, and 0.87 for holes, against 0.92. Without silica, both were about twice as far off as predicting no change. Against internal photoemission, the conduction edges of insulators other than silica lay 0.5 eV too low on silicon, on average, and 0.5 eV too high on germanium. Barriers for holes were 0.7 eV too high on average, and Al₂O₃'s and HfO₂'s on silicon 0.9 to 2.3 eV too high. Nine of the alloy channels weren't compared, SiGe among them. The channel's gap, which the barrier for electrons subtracts, is unchecked, as are the density, the permittivity and the bonds.", "properties": {}}, "caveats": ["The potential feels no long-range field, and it sets where the ions near the interface end up, and so the interface's dipole. Melting eight pairs again in r²SCAN moved their mean barriers by up to 0.7 eV, and the standard errors leave that out.", "A stack has a gap if r²SCAN gives it over 0.3 eV at its one k-point. The others are averaged in, and the mean is unsound if they are the majority.", "By our own rule, a cell is partly crystallised if its cations' strongest Bragg peak is over half a perfect crystal's. Glassy ones have 0.15 to 0.4 of it, and some lie between.", "The hybrid's gaps of these glasses can miss those of real films by about 2 eV either way. Silica's is 9.9 eV against a measured 8.9 (Afanas'ev and Stesmans, 2000)."], "this_stack": {"electron_barrier_ev": 2.764, "hole_barrier_ev": 2.689, "r2scan_gap_at_one_k_point_ev": 1.32}, "mean_of_all_stacks": {"electron_barrier_ev": 2.862, "hole_barrier_ev": 2.591, "percent_with_a_gap": 100.0}, "partly_crystallised": false, "strongest_bragg_peak_of_the_cations": 0.225, "mean_atom_of_the_channel_faces": {"bonds_to_insulator_anions": 2.625, "bonds_to_insulator_cations": 0.125, "bonds_along_the_face": 0.0, "share_with_under_four_bonds": 0.0}, "largest_force_left_ev_angstrom": 0.02, "quench_ps": 13.8, "structure_from_learned_potential": {"lattice_angstrom": [[12.219, 0.0, 0.0], [0.0, 12.219, 0.0], [0.0, 0.0, 33.493]], "sites_fractional": [["In", 0.9974, 0.0087, 0.4654], ["In", 0.2423, 0.2445, 0.4434], ["In", 0.006, 0.4881, 0.4736], ["In", 0.2674, 0.775, 0.4492], ["In", 0.5196, 0.9985, 0.4527], ["In", 0.7236, 0.2372, 0.4551], ["In", 0.5408, 0.53, 0.4657], ["In", 0.7751, 0.7623, 0.4473], ["As", 0.1083, 0.3828, 0.4118], ["As", 0.3868, 0.1246, 0.4064], ["As", 0.1156, 0.8858, 0.4115], ["As", 0.3868, 0.6269, 0.4132], ["As", 0.6238, 0.3875, 0.4127], ["As", 0.8732, 0.1259, 0.4133], ["As", 0.6317, 0.8736, 0.4062], ["As", 0.8984, 0.6174, 0.4123], ["In", 0.9941, 0.2486, 0.365], ["In", 0.2503, 0.0013, 0.3648], ["In", 0.0035, 0.7517, 0.3647], ["In", 0.2515, 0.5049, 0.3668], ["In", 0.5053, 0.2589, 0.3641], ["In", 0.756, 0.0064, 0.3637], ["In", 0.4982, 0.7484, 0.3632], ["In", 0.758, 0.5065, 0.3663], ["As", 0.125, 0.125, 0.3192], ["As", 0.375, 0.375, 0.3192], ["As", 0.125, 0.625, 0.3192], ["As", 0.375, 0.875, 0.3192], ["As", 0.625, 0.125, 0.3192], ["As", 0.875, 0.375, 0.3192], ["As", 0.625, 0.625, 0.3192], ["As", 0.875, 0.875, 0.3192], ["In", 0.0, 0.0, 0.2736], ["In", 0.25, 0.25, 0.2736], ["In", 0.0, 0.5, 0.2736], ["In", 0.25, 0.75, 0.2736], ["In", 0.5, 0.0, 0.2736], ["In", 0.75, 0.25, 0.2736], ["In", 0.5, 0.5, 0.2736], ["In", 0.75, 0.75, 0.2736], ["As", 0.125, 0.375, 0.228], ["As", 0.375, 0.125, 0.228], ["As", 0.125, 0.875, 0.228], ["As", 0.375, 0.625, 0.228], ["As", 0.625, 0.375, 0.228], ["As", 0.875, 0.125, 0.228], ["As", 0.625, 0.875, 0.228], ["As", 0.875, 0.625, 0.228], ["In", 0.0, 0.25, 0.1824], ["In", 0.25, 0.0, 0.1824], ["In", 0.0, 0.75, 0.1824], ["In", 0.25, 0.5, 0.1824], ["In", 0.5, 0.25, 0.1824], ["In", 0.75, 0.0, 0.1824], ["In", 0.5, 0.75, 0.1824], ["In", 0.75, 0.5, 0.1824], ["As", 0.125, 0.125, 0.1368], ["As", 0.375, 0.375, 0.1368], ["As", 0.125, 0.625, 0.1368], ["As", 0.375, 0.875, 0.1368], ["As", 0.625, 0.125, 0.1368], ["As", 0.875, 0.375, 0.1368], ["As", 0.625, 0.625, 0.1368], ["As", 0.875, 0.875, 0.1368], ["In", 0.9963, 0.0045, 0.0932], ["In", 0.2502, 0.2479, 0.0896], ["In", 0.9923, 0.5049, 0.0894], ["In", 0.2554, 0.7453, 0.0942], ["In", 0.5003, 0.0007, 0.0877], ["In", 0.7525, 0.2461, 0.0914], ["In", 0.5028, 0.4981, 0.0933], ["In", 0.7532, 0.7445, 0.0897], ["As", 0.1209, 0.3741, 0.0449], ["As", 0.3698, 0.1255, 0.0381], ["As", 0.1184, 0.8682, 0.0536], ["As", 0.3946, 0.6373, 0.0514], ["As", 0.6213, 0.3682, 0.0482], ["As", 0.8747, 0.1205, 0.0437], ["As", 0.6226, 0.8636, 0.0427], ["As", 0.8825, 0.6349, 0.0393], ["In", 0.0037, 0.2405, 0.9992], ["In", 0.2619, 0.9528, 0.0054], ["In", 0.0183, 0.7904, 0.9903], ["In", 0.2509, 0.5225, 0.0139], ["In", 0.4845, 0.2778, 0.9965], ["In", 0.7725, 0.9663, 0.0022], ["In", 0.5132, 0.733, 0.9895], ["In", 0.7397, 0.5001, 0.0053], ["O", 0.0754, 0.1455, 0.9515], ["Ta", 0.8954, 0.4185, 0.7493], ["Ta", 0.2863, 0.0306, 0.5013], ["O", 0.7444, 0.3898, 0.7301], ["O", 0.4814, 0.0846, 0.5836], ["O", 0.3129, 0.8147, 0.6664], ["O", 0.3038, 0.3497, 0.4862], ["Ta", 0.7736, 0.9711, 0.7966], ["O", 0.2409, 0.9647, 0.5486], ["Ta", 0.5317, 0.0763, 0.6943], ["O", 0.9095, 0.3399, 0.9638], ["O", 0.1818, 0.6966, 0.8979], ["O", 0.5471, 0.712, 0.799], ["La", 0.836, 0.1958, 0.8482], ["Ta", 0.164, 0.4642, 0.771], ["O", 0.3221, 0.4701, 0.7741], ["La", 0.0103, 0.5372, 0.5725], ["O", 0.583, 0.5466, 0.9731], ["O", 0.8244, 0.1654, 0.7211], ["Ta", 0.1037, 0.1682, 0.8988], ["O", 0.6058, 0.1919, 0.7182], ["O", 0.5439, 0.5794, 0.6918], ["Ta", 0.2919, 0.4678, 0.5192], ["La", 0.4267, 0.2822, 0.6021], ["O", 0.6666, 0.8984, 0.6099], ["Ta", 0.4467, 0.3735, 0.7797], ["O", 0.5637, 0.7205, 0.6332], ["O", 0.8955, 0.5743, 0.7246], ["Ta", 0.6218, 0.8398, 0.6591], ["O", 0.1025, 0.3871, 0.6045], ["Ta", 0.0312, 0.666, 0.8928], ["O", 0.3513, 0.9254, 0.4675], ["O", 0.37, 0.4295, 0.9847], ["O", 0.5943, 0.3091, 0.788], ["O", 0.1843, 0.6502, 0.9793], ["O", 0.8632, 0.8843, 0.4819], ["O", 0.2319, 0.0294, 0.6741], ["Ta", 0.4593, 0.4853, 0.9405], ["O", 0.5534, 0.5399, 0.8952], ["O", 0.2481, 0.8763, 0.7375], ["O", 0.5914, 0.8352, 0.8721], ["Ta", 0.3942, 0.8579, 0.7108], ["O", 0.1444, 0.5214, 0.5124], ["La", 0.107, 0.9016, 0.6784], ["O", 0.3752, 0.6009, 0.626], ["O", 0.0949, 0.2215, 0.6719], ["O", 0.975, 0.5587, 0.6423], ["O", 0.6221, 0.9209, 0.7928], ["O", 0.0044, 0.4681, 0.7847], ["O", 0.9772, 0.7549, 0.7052], ["O", 0.6997, 0.6541, 0.7452], ["O", 0.1227, 0.5153, 0.7171], ["Ta", 0.6142, 0.101, 0.93], ["Ta", 0.0781, 0.0255, 0.8016], ["Ta", 0.1477, 0.82, 0.5517], ["O", 0.1692, 0.1035, 0.4759], ["O", 0.4324, 0.0058, 0.7315], ["O", 0.8938, 0.5784, 0.5089], ["O", 0.5412, 0.9527, 0.5156], ["Ta", 0.5684, 0.1, 0.5369], ["O", 0.6987, 0.9809, 0.9428], ["O", 0.2122, 0.2802, 0.8951], ["Ta", 0.7382, 0.5969, 0.5291], ["O", 0.4361, 0.4083, 0.6556], ["Ta", 0.276, 0.7167, 0.6203], ["O", 0.3391, 0.8514, 0.9033], ["O", 0.7602, 0.786, 0.6819], ["O", 0.684, 0.1622, 0.8876], ["Ta", 0.1097, 0.2438, 0.6165], ["O", 0.9646, 0.7035, 0.9395], ["O", 0.6694, 0.6475, 0.4781], ["O", 0.7937, 0.3611, 0.8782], ["O", 0.2463, 0.1888, 0.6022], ["O", 0.1661, 0.8621, 0.6093], ["Ta", 0.8258, 0.7277, 0.7273], ["O", 0.8894, 0.8877, 0.9694], ["O", 0.7049, 0.0782, 0.5564], ["Ta", 0.3616, 0.9908, 0.8882], ["O", 0.3933, 0.33, 0.8326], ["La", 0.7852, 0.0615, 0.6186], ["O", 0.546, 0.7979, 0.7139], ["O", 0.6505, 0.461, 0.5145], ["O", 0.8429, 0.3082, 0.788], ["O", 0.7915, 0.9668, 0.8499], ["O", 0.1676, 0.3211, 0.7568], ["O", 0.7759, 0.7553, 0.5403], ["O", 0.3909, 0.1291, 0.5125], ["Ta", 0.9685, 0.1581, 0.7053], ["O", 0.6163, 0.6319, 0.5607], ["O", 0.3822, 0.7253, 0.7451], ["O", 0.1787, 0.4504, 0.833], ["O", 0.8251, 0.8409, 0.7644], ["O", 0.0617, 0.0728, 0.7385], ["O", 0.2229, 0.7649, 0.5088], ["O", 0.9908, 0.5129, 0.8906], ["O", 0.595, 0.435, 0.6041], ["Ta", 0.2676, 0.7442, 0.9452], ["Ta", 0.7078, 0.2554, 0.7557], ["O", 0.7952, 0.4908, 0.5691], ["O", 0.9491, 0.055, 0.6649], ["O", 0.6554, 0.7346, 0.9471], ["O", 0.7936, 0.2703, 0.5855], ["O", 0.1802, 0.6465, 0.7827], ["Ta", 0.2487, 0.7778, 0.784], ["O", 0.6648, 0.0091, 0.6764], ["O", 0.9217, 0.0299, 0.7905], ["O", 0.6221, 0.1772, 0.9764], ["O", 0.5699, 0.2657, 0.5518], ["O", 0.7733, 0.2887, 0.5123], ["Ta", 0.6872, 0.3703, 0.5619], ["O", 0.9876, 0.2746, 0.891], ["O", 0.4084, 0.5577, 0.5042], ["O", 0.4419, 0.1504, 0.6603], ["O", 0.7655, 0.662, 0.8812], ["O", 0.5038, 0.3399, 0.937], ["La", 0.557, 0.8003, 0.5631], ["O", 0.0477, 0.9108, 0.5195], ["O", 0.48, 0.9292, 0.6627], ["O", 0.9865, 0.3621, 0.5241], ["O", 0.3588, 0.7957, 0.8207], ["O", 0.3968, 0.6472, 0.949], ["O", 0.3365, 0.4857, 0.9], ["Ta", 0.5079, 0.5307, 0.6419], ["O", 0.9931, 0.1842, 0.5867], ["Ta", 0.0382, 0.6128, 0.6869], ["O", 0.1845, 0.6672, 0.5786], ["O", 0.7859, 0.5049, 0.9419], ["O", 0.3259, 0.4155, 0.5686], ["O", 0.9629, 0.3256, 0.7149], ["O", 0.9383, 0.1271, 0.5071], ["Ta", 0.8989, 0.8504, 0.5378], ["O", 0.9654, 0.7633, 0.8608], ["Ta", 0.6763, 0.6033, 0.9186], ["O", 0.5249, 0.5051, 0.7646], ["Ta", 0.5204, 0.8483, 0.8265], ["La", 0.33, 0.9993, 0.6163], ["O", 0.433, 0.9862, 0.8398], ["O", 0.0357, 0.0853, 0.8543], ["O", 0.152, 0.6919, 0.662], ["La", 0.8046, 0.8374, 0.9053], ["O", 0.1667, 0.8638, 0.9601], ["O", 0.6029, 0.1358, 0.4786], ["O", 0.2014, 0.106, 0.7945], ["O", 0.2287, 0.0652, 0.8905], ["La", 0.2531, 0.1624, 0.7287], ["O", 0.4618, 0.061, 0.9225], ["O", 0.7257, 0.1194, 0.7909], ["Ta", 0.8963, 0.4053, 0.9134], ["O", 0.3689, 0.8053, 0.5886], ["O", 0.3679, 0.8335, 0.9825], ["O", 0.8817, 0.9467, 0.5783], ["O", 0.0018, 0.745, 0.5583], ["Ta", 0.5431, 0.6482, 0.748], ["Ta", 0.2814, 0.3876, 0.8643], ["O", 0.4031, 0.2729, 0.7437], ["O", 0.133, 0.8823, 0.8033], ["Ta", 0.9059, 0.2417, 0.5396]]}, "structure_after_r2scan": {"lattice_angstrom": [[12.219, 0.0, 0.0], [0.0, 12.219, 0.0], [0.0, 0.0, 33.493]], "sites_fractional": [["In", 0.9964, 0.0054, 0.4652], ["In", 0.2447, 0.242, 0.443], ["In", 0.0066, 0.4807, 0.4738], ["In", 0.2656, 0.771, 0.4474], ["In", 0.5174, 0.9929, 0.4519], ["In", 0.7221, 0.2342, 0.4552], ["In", 0.5402, 0.5256, 0.4663], ["In", 0.7728, 0.7582, 0.4479], ["As", 0.1078, 0.3787, 0.4117], ["As", 0.3872, 0.122, 0.4057], ["As", 0.1136, 0.8839, 0.4109], ["As", 0.386, 0.6216, 0.4133], ["As", 0.6235, 0.3856, 0.4128], ["As", 0.8719, 0.1237, 0.4137], ["As", 0.6315, 0.869, 0.4059], ["As", 0.898, 0.6144, 0.4131], ["In", 0.9921, 0.2457, 0.3651], ["In", 0.2488, 0.9996, 0.3648], ["In", 0.0008, 0.7494, 0.3648], ["In", 0.2501, 0.5025, 0.3669], ["In", 0.5055, 0.2584, 0.3642], ["In", 0.7544, 0.0043, 0.3641], ["In", 0.4959, 0.7457, 0.3634], ["In", 0.7573, 0.5056, 0.3667], ["As", 0.125, 0.125, 0.3192], ["As", 0.375, 0.375, 0.3192], ["As", 0.125, 0.625, 0.3192], ["As", 0.375, 0.875, 0.3192], ["As", 0.625, 0.125, 0.3192], ["As", 0.875, 0.375, 0.3192], ["As", 0.625, 0.625, 0.3192], ["As", 0.875, 0.875, 0.3192], ["In", 0.0, 0.0, 0.2736], ["In", 0.25, 0.25, 0.2736], ["In", 0.0, 0.5, 0.2736], ["In", 0.25, 0.75, 0.2736], ["In", 0.5, 0.0, 0.2736], ["In", 0.75, 0.25, 0.2736], ["In", 0.5, 0.5, 0.2736], ["In", 0.75, 0.75, 0.2736], ["As", 0.125, 0.375, 0.228], ["As", 0.375, 0.125, 0.228], ["As", 0.125, 0.875, 0.228], ["As", 0.375, 0.625, 0.228], ["As", 0.625, 0.375, 0.228], ["As", 0.875, 0.125, 0.228], ["As", 0.625, 0.875, 0.228], ["As", 0.875, 0.625, 0.228], ["In", 0.0, 0.25, 0.1824], ["In", 0.25, 0.0, 0.1824], ["In", 0.0, 0.75, 0.1824], ["In", 0.25, 0.5, 0.1824], ["In", 0.5, 0.25, 0.1824], ["In", 0.75, 0.0, 0.1824], ["In", 0.5, 0.75, 0.1824], ["In", 0.75, 0.5, 0.1824], ["As", 0.125, 0.125, 0.1368], ["As", 0.375, 0.375, 0.1368], ["As", 0.125, 0.625, 0.1368], ["As", 0.375, 0.875, 0.1368], ["As", 0.625, 0.125, 0.1368], ["As", 0.875, 0.375, 0.1368], ["As", 0.625, 0.625, 0.1368], ["As", 0.875, 0.875, 0.1368], ["In", 0.9973, 0.0037, 0.093], ["In", 0.2515, 0.2469, 0.0893], ["In", 0.9931, 0.504, 0.0891], ["In", 0.2564, 0.7445, 0.0941], ["In", 0.5011, 1.0, 0.0877], ["In", 0.7539, 0.2446, 0.0912], ["In", 0.5039, 0.4971, 0.0931], ["In", 0.7549, 0.7429, 0.0896], ["As", 0.1231, 0.374, 0.0447], ["As", 0.3711, 0.124, 0.0376], ["As", 0.12, 0.8669, 0.0539], ["As", 0.3975, 0.6385, 0.0515], ["As", 0.6226, 0.3666, 0.0482], ["As", 0.8757, 0.119, 0.0434], ["As", 0.622, 0.8606, 0.0433], ["As", 0.8839, 0.6334, 0.0387], ["In", 0.0072, 0.2379, 0.9994], ["In", 0.2646, 0.9508, 0.0057], ["In", 0.0244, 0.7854, 0.9906], ["In", 0.2543, 0.5222, 0.014], ["In", 0.4874, 0.2755, 0.9965], ["In", 0.7755, 0.9602, 0.0037], ["In", 0.5166, 0.73, 0.9892], ["In", 0.7412, 0.497, 0.0051], ["O", 0.0812, 0.1433, 0.9524], ["Ta", 0.8915, 0.4133, 0.7477], ["Ta", 0.2852, 0.0257, 0.499], ["O", 0.7416, 0.38, 0.7285], ["O", 0.4796, 0.0784, 0.5819], ["O", 0.3112, 0.8052, 0.6654], ["O", 0.3133, 0.3551, 0.4818], ["Ta", 0.772, 0.967, 0.7969], ["O", 0.2416, 0.9587, 0.5463], ["Ta", 0.5304, 0.0692, 0.6927], ["O", 0.9114, 0.3392, 0.9655], ["O", 0.1845, 0.6934, 0.8986], ["O", 0.5461, 0.707, 0.7977], ["La", 0.84, 0.1942, 0.848], ["Ta", 0.161, 0.4593, 0.7693], ["O", 0.3194, 0.4651, 0.7712], ["La", 0.0136, 0.5316, 0.5721], ["O", 0.5842, 0.5442, 0.9732], ["O", 0.8253, 0.156, 0.7233], ["Ta", 0.1075, 0.1633, 0.8992], ["O", 0.6054, 0.1789, 0.7199], ["O", 0.5396, 0.5716, 0.6909], ["Ta", 0.295, 0.4677, 0.517], ["La", 0.4255, 0.2767, 0.6001], ["O", 0.6614, 0.8904, 0.6077], ["Ta", 0.4447, 0.3696, 0.7782], ["O", 0.5605, 0.7123, 0.6324], ["O", 0.8936, 0.5701, 0.7236], ["Ta", 0.6185, 0.8327, 0.6571], ["O", 0.1061, 0.384, 0.6065], ["Ta", 0.0349, 0.6614, 0.8926], ["O", 0.3504, 0.9203, 0.4653], ["O", 0.3719, 0.4284, 0.9848], ["O", 0.5917, 0.3041, 0.7874], ["O", 0.1853, 0.6511, 0.9801], ["O", 0.8623, 0.8812, 0.4813], ["O", 0.2358, 0.0198, 0.6742], ["Ta", 0.4601, 0.4824, 0.9399], ["O", 0.5548, 0.5371, 0.8954], ["O", 0.2448, 0.8694, 0.7365], ["O", 0.582, 0.8286, 0.8721], ["Ta", 0.3905, 0.8529, 0.7094], ["O", 0.1464, 0.516, 0.511], ["La", 0.1068, 0.8944, 0.6772], ["O", 0.3737, 0.5943, 0.6242], ["O", 0.0956, 0.2128, 0.6725], ["O", 0.9692, 0.5544, 0.6409], ["O", 0.6211, 0.9172, 0.7934], ["O", 0.0026, 0.4599, 0.7833], ["O", 0.9752, 0.7502, 0.7035], ["O", 0.6981, 0.6502, 0.7438], ["O", 0.1197, 0.5106, 0.7156], ["Ta", 0.6199, 0.0959, 0.9315], ["Ta", 0.0772, 0.0196, 0.8022], ["Ta", 0.1478, 0.8149, 0.55], ["O", 0.1689, 0.1017, 0.4744], ["O", 0.4293, 0.0008, 0.7301], ["O", 0.8961, 0.5716, 0.5093], ["O", 0.5404, 0.9453, 0.5144], ["Ta", 0.5678, 0.0933, 0.5354], ["O", 0.7015, 0.9741, 0.9449], ["O", 0.211, 0.2781, 0.8926], ["Ta", 0.7406, 0.5885, 0.529], ["O", 0.4304, 0.4036, 0.6536], ["Ta", 0.275, 0.71, 0.6188], ["O", 0.3423, 0.8488, 0.9039], ["O", 0.757, 0.7817, 0.6805], ["O", 0.6973, 0.1574, 0.8912], ["Ta", 0.1101, 0.24, 0.6172], ["O", 0.9689, 0.7018, 0.9392], ["O", 0.6679, 0.6432, 0.4787], ["O", 0.7968, 0.36, 0.8783], ["O", 0.2455, 0.1829, 0.6024], ["O", 0.1661, 0.8566, 0.6079], ["Ta", 0.8236, 0.7252, 0.726], ["O", 0.8945, 0.8845, 0.9712], ["O", 0.7044, 0.0715, 0.5548], ["Ta", 0.366, 0.9873, 0.8877], ["O", 0.3927, 0.3316, 0.8316], ["La", 0.7835, 0.0539, 0.6173], ["O", 0.5428, 0.7917, 0.7121], ["O", 0.6506, 0.4552, 0.5141], ["O", 0.8399, 0.3059, 0.7877], ["O", 0.7906, 0.9561, 0.8501], ["O", 0.1653, 0.3155, 0.7559], ["O", 0.7769, 0.7478, 0.5384], ["O", 0.3902, 0.1235, 0.5106], ["Ta", 0.9677, 0.1495, 0.7055], ["O", 0.6233, 0.623, 0.563], ["O", 0.3806, 0.7211, 0.7447], ["O", 0.1787, 0.4526, 0.8316], ["O", 0.8235, 0.8394, 0.7629], ["O", 0.0599, 0.0625, 0.7385], ["O", 0.2218, 0.7594, 0.5069], ["O", 0.9948, 0.5079, 0.8925], ["O", 0.5939, 0.4247, 0.6036], ["Ta", 0.2705, 0.743, 0.9453], ["Ta", 0.7058, 0.2482, 0.756], ["O", 0.7958, 0.4807, 0.5686], ["O", 0.9467, 0.0481, 0.6649], ["O", 0.6609, 0.731, 0.9478], ["O", 0.7904, 0.2599, 0.5851], ["O", 0.176, 0.642, 0.7811], ["Ta", 0.2479, 0.7711, 0.7831], ["O", 0.6631, 0.0026, 0.6742], ["O", 0.9209, 0.0304, 0.7927], ["O", 0.6225, 0.1714, 0.9782], ["O", 0.5693, 0.2581, 0.55], ["O", 0.775, 0.2846, 0.512], ["Ta", 0.6868, 0.3621, 0.5613], ["O", 0.9882, 0.2695, 0.8928], ["O", 0.412, 0.5618, 0.5057], ["O", 0.4461, 0.1474, 0.6584], ["O", 0.7679, 0.6593, 0.8816], ["O", 0.5053, 0.3371, 0.9374], ["La", 0.5548, 0.7889, 0.5607], ["O", 0.0466, 0.9069, 0.5191], ["O", 0.4775, 0.9234, 0.6618], ["O", 0.9885, 0.3564, 0.5245], ["O", 0.3564, 0.7855, 0.8207], ["O", 0.3985, 0.6454, 0.9497], ["O", 0.3364, 0.482, 0.9004], ["Ta", 0.5064, 0.5238, 0.6404], ["O", 0.9923, 0.1822, 0.5877], ["Ta", 0.0341, 0.6073, 0.6852], ["O", 0.1843, 0.6617, 0.5768], ["O", 0.7883, 0.502, 0.9425], ["O", 0.3235, 0.4074, 0.5655], ["O", 0.959, 0.3184, 0.7142], ["O", 0.9395, 0.1211, 0.5079], ["Ta", 0.8983, 0.8448, 0.537], ["O", 0.9682, 0.7601, 0.8615], ["Ta", 0.6786, 0.5999, 0.9188], ["O", 0.5238, 0.5016, 0.7644], ["Ta", 0.5165, 0.8421, 0.8256], ["La", 0.3293, 0.993, 0.6144], ["O", 0.4282, 0.9801, 0.8377], ["O", 0.0381, 0.079, 0.856], ["O", 0.1486, 0.6845, 0.6598], ["La", 0.8116, 0.8329, 0.9065], ["O", 0.1709, 0.8626, 0.9604], ["O", 0.602, 0.1305, 0.4775], ["O", 0.1973, 0.1044, 0.7949], ["O", 0.234, 0.0626, 0.8921], ["La", 0.2522, 0.155, 0.7289], ["O", 0.4695, 0.057, 0.9209], ["O", 0.7244, 0.1164, 0.7934], ["Ta", 0.8997, 0.4, 0.9139], ["O", 0.368, 0.7991, 0.5872], ["O", 0.3711, 0.8316, 0.9833], ["O", 0.8816, 0.9369, 0.5788], ["O", 0.0019, 0.7392, 0.5566], ["Ta", 0.5416, 0.6441, 0.7464], ["Ta", 0.2803, 0.3882, 0.8631], ["O", 0.4019, 0.2671, 0.7427], ["O", 0.1337, 0.8775, 0.8034], ["Ta", 0.9067, 0.2362, 0.5397]]}, "definitions": "The barrier for holes is the channel's valence edge less the insulator's, and that for electrons is the insulator's conduction edge less the channel's. By our own rule, the glass's valence edge passes over one filled level for every 20 anions, which in oxides usually puts it 0.2 to 0.7 eV under the highest, and with nitrogen can put it further. Its conduction edge passes over up to as many empty levels that are spread over fewer than ten atoms.", "run_times": ["r²SCAN and HSE06 on the channel's crystal in our DFT code (8 atoms): 52 s on 16 vCPUs (AMD EPYC).", "melt, quench and vibrations of the glass with PET-MAD, 6 runs (99 atoms): 1,501 to 2,446 s each on 4 vCPUs (AMD EPYC).", "r²SCAN relaxation of the glass in our DFT code, 6 runs (99 atoms): 170 to 598 s each on 16 vCPUs (AMD EPYC, Intel Xeon).", "levels of the glass in our DFT code, once with HSE06 and twice with dielectric-dependent PBE0, 6 runs (99 atoms): 294 to 474 s each on 16 vCPUs (AMD EPYC, Intel Xeon).", "melt and quench of the insulator on the channel with PET-MAD, 10 runs (245 atoms): 553 to 1,244 s each on 16 vCPUs (AMD EPYC, Intel Xeon).", "r²SCAN relaxation of the stack in our DFT code, 10 runs (245 atoms): 449 to 1,393 s each on 16 vCPUs (AMD EPYC, Intel Xeon)."]}